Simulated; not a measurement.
{"formula": "FrBi4F13", "space_group": "I-4", "property": "refractive index and optical absorption", "method": {"name": "r²SCAN with spin–orbit coupling, by independent particles, with the shift that would give HSE06's gap without the coupling, and without excitons, local fields or phonons", "program": "dft", "known_error": "In our tests it missed 15 measured gaps of compounds of Tl, Pb or Bi by 0.4 eV on average, mostly too low, and eight refractive indices were 4% too high."}, "notes": ["Each transition is smeared by 0.1 eV, which limits how well an onset is placed.", "The remaining notes are on the crystal's structure and ground state.", "Nearly all the compounds of Fr from which the hull is built are copies of like elements' compounds, so a missing competing phase is likelier than usual.", "Without spin–orbit coupling, the gap in r²SCAN of a compound of Pb, Bi or Po can be far wider than the real one, as it is in PbTe and Bi₂Te₃.", "With spin–orbit coupling a gap in r²SCAN is usually too narrow, so it needn't be nearer the real one than the gap without."], "structure": {"cell": {"a": 9.354, "c": 6.636}, "sites": [["Fr", "2a", 0, 0, 0], ["Bi", "8g", 0.0393, 0.3062, 0.4996], ["F", "2c", 0, 0.5, 0.25], ["F", "8g", 0.0575, 0.3604, 0.893], ["F", "8g", 0.0961, 0.8527, 0.6409], ["F", "8g", 0.1171, 0.749, 0.276]], "relaxed_in": "r²SCAN", "starting_structure": "a guess, made by putting other elements into another crystal's structure, with its cell estimated from like compounds, by learned potentials and a fit to DFT's volumes"}, "values": {"refractive_index_at_long_wavelengths": 1.76, "electronic_permittivity": 3.11, "refractive_index_at_589_nm": 1.79, "birefringence_at_long_wavelengths": 0.007, "birefringence_at_589_nm": 0.006, "abbe_number": 37, "onset_of_direct_absorption_at_1_per_μm_eV": 5.85, "onset_above_band_gap_eV": 0.18, "onset_of_direct_absorption_at_10_per_μm_eV": 5.96, "direct_absorption_at_589_nm_per_μm": 0, "efficiency_of_an_ideal_solar_cell_0.5_μm_thick_by_direct_absorption_percent": 0.0}, "ground_state": {"method": "r²SCAN", "program": "dft", "energy_above_hull_meV_per_atom": 15, "magnetic_order": "none"}, "notes_on_the_results": {"notes": ["Every transition is moved up by 0.92 eV, which without the coupling would make the least direct gap 6.65 eV, as in HSE06. The coupling narrows r²SCAN's least direct gap by 0.80 eV, to 4.93 eV, which the shift makes 5.85 eV. It narrows r²SCAN's band gap by 0.74 eV, and the same change turns the 6.41 eV in HSE06 into 5.67 eV.", "All polarisations reach 1 per μm together, at 5.85 eV.", "Up to 13 eV, the mean ε₂, smoothed by 0.1 eV, has peaks of 4.1 at 6.5 eV, 4.0 at 8.5 eV and 3.3 at 10.0 eV.", "Without the coupling, by the same functional and shift, absorption would reach 1 per μm at 6.69 eV, which is 0.28 eV above its band gap of 6.41 eV; the spread between polarisations would be 0.09 eV; the index at 589 nm would be 1.76; the Abbe number would be 45.8; a film's efficiency would be 0.0%."]}, "run_times": {"this_property": ["r²SCAN single point (18 atoms, 32 k-points): 18 s on 4 vCPUs (Intel Xeon).", "HSE06 single point with band energies (18 atoms, 3×3×3 k-mesh, bands at 6 k-points): 26 s on 32 vCPUs (Intel Xeon).", "r²SCAN+SOC single point with band energies (18 atoms, 32 k-points, with a search for the band edges over many further k-points): 13 min on 16 vCPUs (Intel Xeon).", "r²SCAN+SOC single point with independent-particle optics (18 atoms, 5×5×5 k-mesh, 15×15×15 k-mesh for the optics, 128 empty bands): 87 min on 32 vCPUs (Intel Xeon).", "r²SCAN single point with independent-particle optics (18 atoms, 5×5×5 k-mesh, 15×15×15 k-mesh for the optics, 64 empty bands): 9.9 min on 16 vCPUs (Intel Xeon).", "r²SCAN single point with independent-particle optics (18 atoms, 81 k-points, 64 empty bands, k·p interpolation between the k-points): 16 min on 4 vCPUs (Intel Xeon).", "Together these used 54 vCPU-hours."]}}